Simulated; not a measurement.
{"formula": "CaCo4Sn6", "space_group": "I-42m", "property": "relaxed structure and formation energy", "method": {"name": "r²SCAN", "program": "dft", "known_error": "On alloys and other crystals with few anions or none in our tests, it missed measured formation enthalpies by 0.05 eV per atom and volumes by 1.5% on average. Its competing phases and elements may have used any of our builds. Put on one zero, their energies agreed within 0.13 meV per atom in nine of ten, but about one magnetic run in fifty ended in another state."}, "notes": ["A learned potential took the relaxation's first steps, and DFT finished it. No distortion of lower symmetry was looked for, except any that an order of spins or orbitals brings, so the crystal may be unstable against one.", "The values with spin–orbit coupling rest on a further run, with no atom moved. All the others leave it out.", "The hull is built from a list of measured and predicted phases of these elements, in the same method. Most of those were relaxed by a learned potential and then loosely by DFT, which in a few left the potential's cell as it was.", "In our tests the cohesive energies of 22 transition metals missed by 0.4 eV per atom on average, and a compound carries its elements' errors in proportion.", "The states at the Fermi level are averaged over about 0.1 eV.", "A label such as Sn1 counts that element's sites, in the structure's order.", "The formation energy is relative to fcc Ca, ferromagnetic fcc Co (lower in r²SCAN than its usual form) and grey Sn.", "Our list of phases has no other structure of this formula, so none was compared.", "r²SCAN puts the magnetic metals Cr, Fe and Co too low in energy beside many of their compounds, so one that has been made can seem unstable, most of all where that element is among its competing phases. In our tests, the formation energies of CoSb, Co₂P, Zr₂Co, HfCo₂, FeGe, FeSi and Cr₃Si lay about 0.1 to 0.2 eV per atom above measured ones, but those of Pt's alloys with Cr or Fe (CrPt₃, FePt, FePt₃ and Fe₃Pt) lay about as far below. r²SCAN puts grey tin, the reference for Sn, about 0.1 eV per atom too far below white tin, the metal (against the real difference in Mehl et al., arXiv:2010.07168). So a metal's formation energy can be about 0.1 eV too high for each Sn atom, as our fit to measured intermetallics also finds, with a wide scatter. That changes its energy above the hull only where elemental Sn is a competing phase."], "structure": {"cell": {"a": 6.678, "c": 9.294}, "sites": [["Ca", "2a", 0, 0, 0], ["Co", "8i", 0.1698, 0.1698, 0.4231], ["Sn", "4c", 0, 0.5, 0], ["Sn", "8i", 0.1754, 0.1754, 0.7056]], "relaxed_in": "r²SCAN", "before_relaxation": {"source": "a calculated one from the Open Quantum Materials Database", "space_group": "I-42m", "cell": {"a": 6.72, "c": 9.393}, "sites": [["Ca", "2a", 0, 0, 0], ["Co", "8i", 0.1689, 0.1689, 0.4239], ["Sn", "4c", 0, 0.5, 0], ["Sn", "8i", 0.1762, 0.1762, 0.7072]]}}, "values": {"formation_energy_eV_per_atom": -0.107, "energy_above_hull_meV_per_atom": 42, "cohesive_energy_eV_per_atom": 3.79, "band_gap_eV": 0.0, "states_at_fermi_level_per_eV_per_atom": 0.42, "unenhanced_sommerfeld_coefficient_mJ_per_K2_per_mol_of_atoms": 0.98, "density_g_per_cm3": 7.92, "volume_Å3_per_atom": 18.84, "magnetic_order": "none", "formation_energy_with_spin_orbit_eV_per_atom": -0.107, "band_gap_with_spin_orbit_eV": 0.0, "states_at_fermi_level_with_spin_orbit_per_eV_per_atom": 0.41, "dimensions_of_bonding": 3, "is_polar": false, "nearest_neighbours_Å": {"Co–Sn": 2.49, "Ca–Sn": 3.2}, "neighbours": {"Ca": "12 Sn (4 at 3.20, 4 at 3.34 and 4 at 3.61 Å) and 4 Co at 3.20 Å", "Co": "6 Sn at 2.49 to 2.63 Å, 2 Co at 2.68 Å and 1 Ca at 3.20 Å", "Sn1": "4 Co at 2.58 Å, 4 Sn at 3.12 Å and 2 Ca at 3.34 Å", "Sn2": "4 Co (1 at 2.49, 2 at 2.60 and 1 at 2.63 Å), 3 Sn (2 at 3.12 and 1 at 3.31 Å) and 2 Ca at 3.20 and 3.61 Å [6 more Sn at 3.58 to 3.68 Å]"}, "lowest_mixture_of_other_formulas": [{"formula": "Co", "share_of_atoms": 0.364}, {"formula": "Sn", "share_of_atoms": 0.364}, {"formula": "CaSn2", "space_group": "R-3m", "share_of_atoms": 0.273, "formation_energy_eV_per_atom": -0.548, "structure_is_by_analogy": true}], "energy_above_that_mixture_meV_per_atom": 42}, "notes_on_the_results": {"notes": ["The relaxed crystal is itself among the listed phases, one from OQMD.", "No lower state came from starting with parallel or opposed spins. The relaxation ended with a net 0.06 μB in its cell of 11 atoms, which counts as only a trace, so the final run had no spin."]}, "run_times": {"relaxation_and_ground_state": ["The learned potential PET-OMat, first guess at the structure, which DFT may not use (11 atoms): 8 s on 4 vCPUs (Intel Xeon).", "r²SCAN single point, 7 runs (11 atoms): from 17 s (6×6×6 k-mesh, light settings) to 58 s (6×6×6 k-mesh, spin-polarised, light settings) on 4 vCPUs (AMD EPYC), summing to 4.0 min.", "r²SCAN single point, 4 runs (spin-polarised, light settings): from 21 s (22 atoms, 108 k-points) to 51 s (11 atoms, 6×6×6 k-mesh) on 16 vCPUs (AMD EPYC), summing to 2.0 min.", "r²SCAN relaxation, 2 runs (11 atoms, 192 k-points, spin-polarised, 5 steps): 28 s each on 16 vCPUs (AMD EPYC).", "r²SCAN single point with band energies (11 atoms, 6×6×6 k-mesh, bands at 106 k-points): 17 s on 16 vCPUs (AMD EPYC).", "r²SCAN single point with density of states (11 atoms, 5×5×5 k-mesh, 10×10×10 k-mesh for the density of states): 12 s on 16 vCPUs (AMD EPYC).", "r²SCAN+SOC single point with density of states (11 atoms, 5×5×5 k-mesh, 10×10×10 k-mesh for the density of states): 46 s on 16 vCPUs (AMD EPYC).", "Together these used 83 vCPU-minutes."]}}